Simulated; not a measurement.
{"material": "amorphous SiO₂/largely crystalline HfO₂ with an oxide layer of 75% Na and 25% Dy", "family": "dipole layers between amorphous silica and largely crystalline hafnia", "design": {"dopant": "Na", "codopant": "Dy", "share": 25}, "added_cations_1e14_per_cm2": {"Dy": 1.81, "Na": 5.44}, "method": "Learned potentials made this structure. NEP89 quenched the two films, and PET-MAD relaxed them, and then, with every mass set to 25 u, melted the middle of the stack at 5000 K, held it at 3200 K for 4.5 ps, cooled it to 1400 K in 9 ps and then to 100 K, and relaxed it. r²SCAN in our DFT code at 500 eV (PAW, Γ point, dipole correction) then relaxed it for up to 12 steps, towards 0.12 eV/Å. Atoms tagged 0 stayed where the potentials put them, and those tagged 2 moved as one body. The undoped stacks' and crystalline oxides' values were calculated beforehand in our DFT code, with the same PAW files. A threshold shift is the vacuum step of a blank, which is the same stack with a layer of HfO₂, less this stack's. The learned potential is poor for open 4f shells, so it melted Y in place of Dy, and only the DFT relaxation tells the two apart. There Dy is trivalent, with its 4f electrons held in the core, so their levels are left out of the gap.", "check_against_measurements": "This method missed its check: for six elements, differences between mean shifts were 0.32 V off, where 0.25 was allowed and predicting no change gives 0.44. That supports a large change's direction, and not its size. The other quantities are unchecked. Measured with Dy alone, in other stacks: about −0.25 V from a 1 nm cap, of which an unknown share reached the interface (Van Elshocht et al., Journal of Vacuum Science and Technology B 27, 209, 2009). No measured shift was compared for Na.", "limits": "There is no silicon channel, gate metal or fixed charge, and the layer was put at the interface by hand. The potentials have no explicit long-range electrostatics. PET-MAD's energies favour large dipoles more than r²SCAN's do, so it probably exaggerates differences between layers. The slab's free faces can set its gap. The melt's height is fixed by an assumed volume for each oxide, which the added thickness mostly repeats.", "note": "This is one small glass. Its step scatters from glass to glass by 0.6 to 1.2 V, depending on the layer, so only the mean of many is a prediction. A state's shares are as our DFT code divides it among the atoms, and another division would give other shares.", "caution": "Some of these results are doubtful; see the notes after them.", "zero_of_the_shifts": "The blank only adds HfO₂ to HfO₂, which should shift nothing, yet its vacuum step lies 0.26 ± 0.05 V from that of the stack with no layer, for an unknown cause. So the zero of these shifts is unsure by about that much, and those from the blank were mostly more negative than the measured ones.", "threshold_shift_of_all_cells_V": {"mean": -1.34, "standard_error": 0.082, "cells": 127, "mean_from_the_stack_with_no_layer": -1.087}, "r2SCAN": {"vacuum_step_hafnia_less_silica_eV": 1.106, "slab_gap_eV": 2.741, "highest_filled_state_shares": {"O": 0.92, "Si": 0.0, "Hf": 0.04, "Na": 0.04, "Dy": 0.0}, "lowest_empty_state_shares": {"O": 0.66, "Si": 0.27, "Hf": 0.0, "Na": 0.06, "Dy": 0.01}, "threshold_shift_V": -2.928, "largest_force_left_eV_per_angstrom": 0.057, "dopants": {"Dy": {"effective_coordination_number": 3.94, "oxygen_bond_angstrom": 2.159, "share_of_its_oxygens_on_Si": 0.5, "share_of_its_oxygens_on_Hf": 0.5}, "Na": {"effective_coordination_number": 3.63, "oxygen_bond_angstrom": 2.325, "share_of_its_oxygens_on_Si": 0.65, "share_of_its_oxygens_on_Hf": 0.4}}, "Si_O_Si_bridges": 44, "oxygens_on_one_Si": 8, "O_O_bonds": 0}, "structure_from_the_learned_potentials": {"cell_angstrom": [10.5, 10.5, 28.0], "elements": "O O Si O O O O O O Si Si Si Si O O Si O Si O O O Si Si O O Si O O Si O O O O Si O Si Si O O Si O O O O O O O O Si O O O Si O O O O Si Si Si Si O Si Si O O O O O Si O O Hf O O Hf O Hf Hf O O O Hf Hf O O Hf O Hf O Hf O O O Hf O Hf O O O O O Hf O O O O O O O O O O O O O O O O Hf O O Hf Hf O O O Hf O O Hf Hf O O O Hf O O Hf Hf O Hf Hf Hf Na Na Na O Na O O Dy O O O Na Na Dy", "tags": "11001001010010001110111011101010100111100110100101100101011000010011101021212121212121112222221211111221222211121111211111121122221122221221212211111111111111", "positions_angstrom": [[3.307, 10.131, 11.679], [4.349, 8.897, 9.637], [0.344, 5.976, 6.026], [9.718, 9.804, 5.214], [4.343, 3.089, 10.455], [4.152, 6.838, 7.712], [7.251, 0.693, 5.098], [7.415, 5.768, 13.268], [0.529, 8.757, 7.333], [9.385, 0.328, 12.645], [0.458, 9.596, 8.705], [3.5, 6.407, 6.285], [4.98, 3.286, 14.775], [6.832, 5.11, 6.576], [0.654, 3.058, 7.757], [5.507, 4.121, 6.444], [7.197, 10.352, 9.566], [9.366, 8.127, 10.912], [7.752, 5.991, 8.749], [6.113, 8.684, 7.718], [1.023, 2.705, 10.216], [5.664, 3.446, 9.544], [6.96, 6.179, 10.155], [4.323, 5.068, 5.828], [10.345, 6.974, 11.446], [3.025, 9.005, 10.632], [3.708, 5.102, 11.927], [5.189, 3.599, 7.952], [0.22, 2.078, 8.983], [5.562, 2.706, 5.572], [5.449, 6.71, 10.507], [8.28, 10.356, 7.302], [8.158, 1.066, 11.735], [6.818, 10.139, 7.985], [4.544, 0.043, 5.182], [0.84, 2.679, 11.844], [3.872, 3.477, 11.973], [9.32, 0.21, 14.201], [9.69, 8.956, 9.523], [5.759, 1.071, 5.735], [3.595, 9.379, 7.332], [5.065, 7.017, 13.138], [6.58, 2.15, 9.818], [9.48, 6.137, 6.955], [0.1, 3.974, 12.394], [8.721, 3.647, 7.306], [3.735, 7.748, 5.323], [1.714, 9.164, 9.68], [0.486, 8.895, 5.698], [9.164, 1.894, 9.433], [7.901, 7.32, 10.847], [1.92, 6.02, 6.503], [4.563, 8.34, 8.136], [5.366, 4.852, 14.657], [1.916, 9.595, 5.254], [6.561, 4.572, 10.313], [0.292, 7.362, 5.129], [4.383, 6.601, 11.743], [7.878, 1.248, 10.158], [8.717, 0.44, 5.83], [3.476, 9.358, 5.704], [0.119, 4.393, 5.547], [10.071, 3.192, 6.541], [6.149, 6.183, 14.154], [9.642, 1.796, 5.828], [0.574, 0.648, 8.329], [3.065, 7.473, 11.317], [2.419, 2.82, 12.316], [4.822, 2.855, 13.124], [8.234, 5.179, 7.443], [9.345, 9.303, 12.032], [5.866, 0.78, 7.332], [6.569, 5.97, 21.375], [8.285, 5.728, 17.27], [4.82, 7.083, 21.084], [6.569, 7.028, 17.439], [6.567, 4.597, 22.847], [4.795, 4.451, 18.835], [1.321, 3.306, 22.475], [6.558, 8.474, 18.891], [3.07, 4.597, 22.846], [6.632, 0.492, 19.201], [8.32, 8.556, 22.471], [2.894, 1.451, 16.893], [1.322, 9.812, 20.888], [3.495, 3.108, 15.444], [8.314, 4.372, 18.727], [9.997, 0.472, 19.262], [3.068, 5.97, 21.373], [3.069, 9.847, 22.847], [10.07, 0.723, 21.371], [10.07, 4.6, 22.848], [3.07, 2.156, 22.902], [6.57, 7.406, 22.9], [1.321, 9.537, 18.775], [1.321, 4.561, 20.891], [10.043, 6.955, 17.571], [10.008, 5.717, 19.214], [4.869, 5.753, 17.36], [8.437, 2.942, 17.228], [3.244, 3.212, 18.442], [8.318, 4.561, 20.892], [8.32, 3.306, 22.475], [2.947, 6.612, 15.534], [10.07, 2.158, 22.899], [3.069, 7.406, 22.898], [4.82, 1.835, 21.085], [10.07, 7.409, 22.899], [10.155, 3.178, 19.086], [6.07, 2.405, 15.543], [8.421, 8.208, 17.131], [8.318, 9.811, 20.887], [8.329, 0.41, 17.182], [10.047, 8.407, 19.046], [4.861, 0.751, 17.327], [2.985, 0.468, 19.098], [8.319, 7.086, 21.084], [3.054, 5.688, 19.262], [6.624, 5.72, 19.25], [6.712, 1.706, 17.366], [3.059, 8.466, 19.007], [6.396, 3.226, 18.645], [10.04, 1.762, 17.657], [6.569, 0.72, 21.374], [10.467, 5.988, 14.972], [2.912, 0.212, 15.425], [10.069, 9.849, 22.841], [1.321, 8.556, 22.471], [4.819, 9.808, 20.89], [1.321, 1.838, 21.084], [8.31, 9.558, 18.759], [1.444, 4.171, 18.774], [4.821, 4.559, 20.889], [6.57, 2.156, 22.901], [6.57, 9.847, 22.846], [4.82, 8.554, 22.473], [1.327, 5.59, 17.391], [8.319, 1.837, 21.083], [3.069, 0.72, 21.375], [3.111, 7.021, 17.488], [1.319, 7.086, 21.082], [4.766, 9.709, 18.714], [10.069, 5.972, 21.375], [4.821, 3.305, 22.473], [5.193, 0.434, 10.894], [4.127, 8.566, 14.954], [2.922, 0.879, 13.412], [1.071, 0.397, 17.262], [0.846, 9.671, 15.371], [0.248, 1.215, 12.223], [6.475, 7.219, 15.338], [9.519, 5.734, 13.158], [1.145, 2.926, 16.938], [4.75, 8.329, 17.16], [1.247, 8.145, 17.188], [1.524, 5.729, 10.784], [7.932, 9.404, 15.302], [1.777, 4.876, 15.412]]}, "structure_after_r2SCAN": {"cell_angstrom": [10.5, 10.5, 28.0], "elements": "O O Si O O O O O O Si Si Si Si O O Si O Si O O O Si Si O O Si O O Si O O O O Si O Si Si O O Si O O O O O O O O Si O O O Si O O O O Si Si Si Si O Si Si O O O O O Si O O Hf O O Hf O Hf Hf O O O Hf Hf O O Hf O Hf O Hf O O O Hf O Hf O O O O O Hf O O O O O O O O O O O O O O O O Hf O O Hf Hf O O O Hf O O Hf Hf O O O Hf O O Hf Hf O Hf Hf Hf Na Na Na O Na O O Dy O O O Na Na Dy", "tags": "11001001010010001110111011101010100111100110100101100101011000010011101021212121212121112222221211111221222211121111211111121122221122221221212211111111111111", "positions_angstrom": [[3.308, 10.104, 11.7], [4.344, 8.94, 9.618], [0.344, 5.976, 6.026], [9.718, 9.804, 5.214], [4.26, 3.055, 10.369], [4.152, 6.838, 7.712], [7.251, 0.693, 5.098], [7.152, 5.771, 13.011], [0.529, 8.757, 7.333], [9.314, 0.338, 12.601], [0.458, 9.596, 8.705], [3.5, 6.407, 6.285], [4.787, 3.335, 14.639], [6.832, 5.11, 6.576], [0.654, 3.058, 7.757], [5.507, 4.121, 6.444], [7.182, 10.357, 9.557], [9.27, 8.145, 10.857], [7.767, 5.916, 8.788], [6.113, 8.684, 7.718], [0.976, 2.713, 10.189], [5.62, 3.44, 9.545], [6.89, 6.172, 10.153], [4.323, 5.068, 5.828], [10.194, 6.943, 11.36], [3.012, 9.029, 10.606], [3.589, 5.098, 11.765], [5.189, 3.599, 7.952], [0.195, 2.069, 8.968], [5.562, 2.706, 5.572], [5.353, 6.692, 10.378], [8.28, 10.356, 7.302], [8.102, 1.1, 11.705], [6.818, 10.139, 7.985], [4.544, 0.043, 5.182], [0.754, 2.666, 11.808], [3.766, 3.48, 11.869], [9.21, 0.24, 14.148], [9.67, 8.963, 9.481], [5.759, 1.071, 5.735], [3.595, 9.379, 7.332], [4.883, 7.072, 12.991], [6.551, 2.156, 9.791], [9.48, 6.137, 6.955], [-0.036, 3.939, 12.319], [8.721, 3.647, 7.306], [3.735, 7.748, 5.323], [1.709, 9.218, 9.664], [0.486, 8.895, 5.698], [9.13, 1.889, 9.382], [7.772, 7.411, 10.753], [1.92, 6.02, 6.503], [4.563, 8.34, 8.136], [5.144, 4.906, 14.491], [1.916, 9.595, 5.254], [6.49, 4.567, 10.333], [0.292, 7.362, 5.129], [4.266, 6.592, 11.601], [7.845, 1.266, 10.129], [8.717, 0.44, 5.83], [3.476, 9.358, 5.704], [0.119, 4.393, 5.547], [10.071, 3.192, 6.541], [5.953, 6.218, 13.991], [9.642, 1.796, 5.828], [0.574, 0.648, 8.329], [2.961, 7.462, 11.16], [2.322, 2.844, 12.26], [4.737, 2.863, 12.989], [8.234, 5.179, 7.443], [9.263, 9.324, 11.967], [5.866, 0.78, 7.332], [6.294, 6.06, 21.177], [8.04, 5.79, 17.083], [4.545, 7.174, 20.886], [6.309, 7.094, 17.284], [6.292, 4.687, 22.649], [4.527, 4.53, 18.644], [1.046, 3.396, 22.277], [6.288, 8.556, 18.714], [2.796, 4.687, 22.648], [6.376, 0.57, 19.012], [8.045, 8.647, 22.272], [2.627, 1.499, 16.769], [1.048, 9.902, 20.69], [3.284, 3.14, 15.235], [8.049, 4.442, 18.538], [9.724, 0.553, 19.059], [2.794, 6.06, 21.174], [2.794, 9.937, 22.649], [9.795, 0.814, 21.173], [9.795, 4.69, 22.649], [2.795, 2.246, 22.703], [6.295, 7.496, 22.702], [1.047, 9.614, 18.586], [1.046, 4.651, 20.693], [9.781, 7.036, 17.428], [9.756, 5.78, 19.029], [4.609, 5.813, 17.154], [8.174, 3.017, 17.047], [2.979, 3.302, 18.227], [8.043, 4.652, 20.694], [8.045, 3.396, 22.276], [2.689, 6.658, 15.346], [9.795, 2.248, 22.701], [2.794, 7.496, 22.699], [4.545, 1.925, 20.886], [9.795, 7.499, 22.7], [9.896, 3.254, 18.88], [5.888, 2.462, 15.374], [8.155, 8.274, 16.977], [8.043, 9.901, 20.689], [8.064, 0.48, 16.991], [9.785, 8.482, 18.881], [4.615, 0.833, 17.16], [2.704, 0.557, 18.864], [8.044, 7.176, 20.885], [2.785, 5.772, 19.054], [6.353, 5.81, 19.041], [6.461, 1.772, 17.221], [2.797, 8.554, 18.796], [6.131, 3.316, 18.46], [9.777, 1.838, 17.456], [6.294, 0.811, 21.176], [10.236, 5.957, 14.748], [2.705, 0.229, 15.318], [9.794, 9.94, 22.642], [1.046, 8.646, 22.273], [4.544, 9.898, 20.692], [1.046, 1.928, 20.886], [8.047, 9.64, 18.582], [1.172, 4.256, 18.595], [4.546, 4.649, 20.691], [6.296, 2.246, 22.702], [6.295, 9.937, 22.648], [4.545, 8.644, 22.275], [1.051, 5.663, 17.198], [8.044, 1.927, 20.885], [2.794, 0.811, 21.177], [2.85, 7.094, 17.297], [1.044, 7.176, 20.884], [4.511, 9.774, 18.519], [9.794, 6.062, 21.177], [4.546, 3.395, 22.275], [5.233, 0.438, 11.038], [3.876, 8.614, 14.78], [2.879, 0.951, 13.364], [0.791, 0.465, 17.068], [0.661, 9.693, 15.217], [0.191, 1.187, 12.158], [6.309, 7.255, 15.151], [9.281, 5.66, 12.996], [0.898, 3.004, 16.727], [4.51, 8.388, 16.961], [0.973, 8.21, 17.002], [1.405, 5.727, 10.83], [7.711, 9.467, 15.174], [1.541, 4.892, 15.262]]}, "notes_on_the_results": {"known_limit": "Where our DFT code holds a lanthanide's 4f shell in the core, it uses pslibrary's PAW files with an added f projector. That projector was set by agreement with VASP, so a repeat in VASP isn't wholly independent. "}, "run_times": ["melt and quench of 2 cells with the learned potential PET-MAD, 64 runs (158 atoms): 2,603 to 5,170 s each on 4 vCPUs (AMD EPYC, Intel Xeon).", "r²SCAN relaxation in our DFT code, 127 runs (158 atoms): 119 to 779 s each on 16 vCPUs (AMD EPYC, Intel Xeon).", "HSE06 single point in our DFT code, 4 runs (158 atoms): 431 to 1,361 s each on 16 vCPUs (AMD EPYC, Intel Xeon)."]}